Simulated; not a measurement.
{"fragment": "HCOOH", "formula": "CH2O2", "covered_by": "(Cp)*, 4 in the cell, or 2.3 a nm²", "abbreviations": {"Cp": "cyclopentadienyl, C5H5"}, "face": "Mo(110)", "about": "Part of a network of reactions for the thermal atomic layer deposition of Mo on itself. The slab was cut from the crystal at rev-vdW-DF2's lattice (a = 3.149 Å), and is 6.7 Å thick, with its lowest 50% of atoms held. In rev-vdW-DF2's tests of this slab with Cl, CO and an adatom, a finer k-mesh than the energies' moved an energy of adsorption by up to 0.03 eV (1.5%), a wider cell (where the site was the same) by 0.02 eV (0.8%), and more held layers by 0.02 eV (0.9%), where the percentages are of those energies' mean size. ", "method": "Plane-wave PAW DFT in our DFT code. rev-vdW-DF2 made the structures and vibrations, from starts that learned potentials proposed, and r²SCAN+rVV10, optB88-vdW and RPBE are single points on those structures. optB88-vdW is close kin to rev-vdW-DF2, so their agreement shows little. RPBE has no dispersion, so it binds large fragments too weakly, to the slab and to each other. A star marks what is adsorbed. Energies are electronic, with no zero-point energy unless they say so. PET-MAD ran with D3 dispersion. The slab is Mo100, with its lowest 50 atoms held, in a cell of 1.75 nm² by 22.5 Å, with a dipole correction. Its k-mesh is 2×2 shifted for structures and 3×3 for energies, which are extrapolated from a Gaussian smearing of 0.2 eV. Each energy had a search for lower electronic states. rev-vdW-DF2's also tested for a magnet, and the other methods have spin only where it found one. In a bond or a structure the slab's atoms are marked (s) and the layer's (l), and z is from the slab's highest atom under the layer alone. Atoms count as bonded within 1.22 times the sum of their covalent radii plus 0.1 Å, and hollows of different stacking aren't told apart. Wavenumbers are with the slab held still, so by the reduced mass the stretch of a bond to one of its atoms is too low, by up to about half where that atom is much the lighter. The layer is held still too, so the stretch of a heavy atom's bond to one of its light atoms can be several times too low. The layer's copies are spectators, and whatever the equation names is added to them. Every structure has that same count, which stay whole on the slab but are arranged anew, and its energy is taken against the layer alone, as its own search arranged it, which needn't be the lowest way. What is added can squeeze the spectators into the rest of a small cell, which can cost more than on a wide face at this coverage. Only a metal atom that is added, bare or in a complex, may bond to spectators, and not if one of its ligands is their like. Any other bond to one counts as another species, and so as another step. Whether such a layer would form, or last at a process's temperature, isn't tested here.", "the_layer_alone_in_rev-vdW-DF2": {"copies_by_their_bonds": {"C to 1 Mo; C to 2 Mo (×4)": 4}}, "known_errors": ["Against 9 binding energies of H, O and small molecules on Ru, Rh and Ir, derived from measurements, the mean absolute error was 0.33 eV (29% of the mean size) in rev-vdW-DF2, 0.49 (43%) in r²SCAN+rVV10, 0.33 (29%) in optB88-vdW and 0.29 (25%) in RPBE. In rev-vdW-DF2, all of them were too strong. RPBE's error is mostly that of NH₃ and two alkanes, which it binds too weakly or not at all. In rev-vdW-DF2, 7 differences between them of over 0.2 eV (0.61 on average) were 25% off, and 100% had the right sign. So rev-vdW-DF2 missed our pass mark (0.2 eV and 25%, with differences under 50% off and 85% right in sign). Trends between faces are barely tested. No measured case had a halogen, a precursor or a large ligand, or was on Mo or a compound.", "That check is of clean faces. Among spectators only two values were checked, water's binding among O on Ru and CO's barrier to burning among O on Rh (with 0.44 of a layer, against the measured 0.5), and the mean absolute error was 0.18 eV (20% of the mean size) in rev-vdW-DF2, 0.33 (37%) in r²SCAN+rVV10, 0.18 (21%) in optB88-vdW and 0.27 (30%) in RPBE. These are too few for a pass.", "A lower arrangement may exist. A fragment that is no step's reactant has seldom had such a start.", "Of 161 random states and tops on covered faces, a search twice as long from another seed found one lower by over 0.1 eV for 29 (18%), by 1.12 eV at most, and only a higher one for 25. It found one for 1 of the 2 that had none.", "In 14 random cases with no spin in the narrower cells, VASP's r²SCAN+rVV10 gave the saddles' heights over their two ends within 0.008 eV of this program's on average (1.0% of their mean size), and 0.04 eV at worst."], "search": "The learned potential PET-MAD relaxed 73 starts, and then 48 changes to the lowest. Some were set aside, as it broke up (3 starts). Another learned potential relaxed the lowest again. DFT relaxed 5 of the proposed structures. The given state is from one that was taken from the path of a step.", "reaction": "HCOOH(g) → HCOOH*", "its_energy_eV": {"covered": {"rev-vdW-DF2": -1.67, "r²SCAN+rVV10": -1.91, "optB88-vdW": -1.73, "RPBE": -0.34, "range": "1.57 eV, 111% of their mean size (0.24 eV without RPBE)", "signs": "agree"}, "clean": {"rev-vdW-DF2": -1.69, "r²SCAN+rVV10": -1.93, "optB88-vdW": -1.72, "RPBE": -0.67}}, "rise_from_the_clean_face_eV": {"rev-vdW-DF2": 0.02, "r²SCAN+rVV10": 0.02, "optB88-vdW": 0.0, "RPBE": 0.33, "range": "0.33 eV, of values near zero (0.02 eV without RPBE)", "signs": "too near zero to tell"}, "in_rev-vdW-DF2": {"bonded": "O to 2 Mo; C to 1 Mo; O to 1 Mo", "bonded_on_the_clean_face": "O to 2 Mo; C to 1 Mo; O to 1 Mo", "bonds_to_the_slab_Å": {"O1–Mo(s)": [2.19, 2.19], "C2–Mo(s)": [2.21], "O4–Mo(s)": [2.26]}, "own_bonds_Å": {"O1–C2": 1.41, "C2–H3": 1.11, "C2–O4": 1.49, "O4–H5": 0.98}, "bader_charge_e": -1.06, "bader_charges_e": {"O1": -1.1, "C2": 0.56, "H3": 0.01, "O4": -1.07, "H5": 0.54}, "work_function_eV": {"the_layer_alone": 3.47, "with_it": 3.52}, "wavenumbers_cm-1": "152 177 238 299 352 457 481 535 741 888 1090 1180 1248 2861 3480", "to_the_nearest_spectators_Å": ["H3–H(l) 2.31", "O1–H(l) 2.46", "O4–H(l) 2.49"], "structure_Å": "O1 0.00 0.00 1.56; C2 -1.33 -0.42 1.81; H3 -1.34 -1.01 2.75; O4 -2.15 0.80 2.08; H5 -1.58 1.47 2.51; Mo(s) 0.88 -1.18 -0.06; Mo(s) -0.07 1.36 -0.15; Mo(s) -1.92 -1.25 -0.15; Mo(s) -2.80 1.36 -0.02; H(l) -2.22 -3.13 2.50; H(l) 1.58 1.68 2.42; H(l) -4.09 -0.71 2.43"}, "notes": ["Some of the clean face's values are from a cell of another width."], "run_times": ["a search for a fragment's layers with the learned potential PET-MAD (190 atoms): 2,971 s on 16 vCPUs (AMD EPYC).", "anneals by molecular dynamics, and relaxations with a learned potential, and not DFT (140 atoms): 164 s on one shared H100.", "relaxations with a learned potential, and not DFT, 2 runs (140 to 145 atoms): 1 to 3 s each on one shared H100.", "rev-vdW-DF2 relaxation of a slab in our DFT code, 9 runs (140 to 145 atoms): 162 to 982 s each on 16 vCPUs (AMD EPYC, Intel Xeon).", "rev-vdW-DF2 single point on a slab in our DFT code, with a search for lower electronic states, 5 runs (140 to 145 atoms): 57 to 1,073 s each on 16 vCPUs (AMD EPYC, Intel Xeon).", "a search for a fragment's poses with the learned potential PET-MAD (105 atoms): 440 s on 16 vCPUs (AMD EPYC).", "a search for a fragment's poses among spectators with the learned potential PET-MAD (145 atoms): 717 s on 16 vCPUs (Intel Xeon).", "r²SCAN+rVV10 single point on a slab in our DFT code, with a search for lower electronic states, 2 runs (140 to 145 atoms): 421 to 674 s each on 16 vCPUs (Intel Xeon).", "optB88-vdW single point on a slab in our DFT code, with a search for lower electronic states, 2 runs (140 to 145 atoms): 139 to 172 s each on 16 vCPUs (AMD EPYC).", "RPBE single point on a slab in our DFT code, with a search for lower electronic states, 2 runs (140 to 145 atoms): 93 to 111 s each on 16 vCPUs (AMD EPYC, Intel Xeon).", "rev-vdW-DF2 force constants of an adsorbate by finite differences in our DFT code (145 atoms): 2,284 s on 16 vCPUs (Intel Xeon)."]}